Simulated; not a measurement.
{"defect": "a vacancy of O", "place": "8.1 Å from the electrode's outer plane at interface 2, in the amorphous HfO₂", "stack": "amorphous HfO₂ between TaN(001) electrodes with 4.8 more O per nm²", "series": ["A vacancy of O, in a stack of amorphous HfO₂ between TaN(001) electrodes with 4.8 more O per nm², by its depth"], "model": "The clean cell has 313 atoms and an area of 126 Å², with sides of 11.2 and 11.2 Å. It repeats the electrode and the oxide with no vacuum, so it's a shorted capacitor with two interfaces, whose outer planes of metal are 19.8 Å apart. The electrode is 5 atomic planes of stoichiometric rock-salt TaN(001). It has r²SCAN's lattice. The oxide has 6 O atoms beyond its formula for each interface. So thin a glass lies partly in layers along the electrodes. The learned potential PET-MAD melted the oxide and cooled it over 19 ps to its bulk's density, with springs that kept the electrode whole and the layers from mixing. r²SCAN took the lowest of 3 such stacks, tried 14 local disturbances on it (none of the last round lowered it by over 0.06 eV), and relaxed its atoms and period. It is one model, and a real interface has many structures. A barrier comes from a straight line through the oxide's inner potentials, extended towards the metal, though in a glass they can bend. ", "method": "Plane-wave PAW DFT, with waves that fade out about a cutoff of 510 eV and end at 561, a shifted 2×2×1 k-mesh and 0.2 eV of Gaussian smearing, extrapolated to none. The meta-GGA r²SCAN and the screened hybrid HSE06 each relaxed all the atoms, and the meta-GGA LAK is a single point on r²SCAN's structures. Each functional's last run had a search for lower electronic states, and a free spin unless a note says otherwise. A hybrid gives the oxide the widest gap of these, and is the least suited to the metal. The learned potential PET-MAD relaxed 8 starts at this site. r²SCAN relaxed 1 of the resulting forms and the unrelaxed site, and then the lowest with its ions moved as for a higher and a lower charge. HSE06 began from r²SCAN's lowest, from any near rival of another charge, from the unrelaxed site, and with those moves if a level lay near the Fermi level. Before r²SCAN's lowest form was chosen, another learned potential relaxed 64 distortions of the best so far, and r²SCAN relaxed 3 of the new forms that it gave. The lattice is the clean stack's. Every formation energy includes r²SCAN's step to a 4×4×1 mesh, which is −0.00 eV. The oxide's band edges are its bulk's in the same functional, lined up by the potential at its inner atoms. A glass's lie in the tails of its bands. The cell is neutral, so any charge on the defect comes from the electrodes, whose Fermi level sets it. Every value is for this cell's 8.0 × 10¹³ defects per cm², with no correction to a lone defect. Inside the oxide that density favours smaller charges, lowers a positive defect's levels and raises a negative one's. No value has vibrations or temperature.", "known_errors": "Against 10 measured barriers for electrons, in stacks with stoichiometric interfaces, HSE06 was 1.34 eV off on average (42% of their size), mostly too low. That failed our check, as it did no better between like cases than predicting no change. Against 8 measured barriers for electrons, in stacks with oxidised interfaces, HSE06 was 0.80 eV off on average (25% of their size), mostly too low. That failed our check, as it did no better between like cases than predicting no change. A defect's shift of the barrier had the measured sign in 9 of 9 cases in HSE06, as a median over sites, though 7 of those medians were under 0.1 eV. No formation energy or size of a shift was checked. Where this model's barriers differ from a real gate's, a defect inside the oxide can take another charge there, and its energy differs by about its charge times that. In r²SCAN, doubling the cell's area (at one k-point) lowered the formation energies of charged defects inside the oxide by 0.07 to 0.21 eV in HfO₂ (four cases, averaging 3.5% of their mean size) and by 0.4 to 0.5 eV in SiO₂ (three, 23%). It moved two in amorphous Al₂O₃ by −0.1 and +0.7 eV, the second of which had rebuilt the small cell's glass, and two at an interface by up to 0.06 eV. A harder search, from other random starts, agreed within 0.02 eV in 22 of 23 sampled cases, and lowered one O vacancy in a glass by 1.4 eV (23%). Both used only PET-MAD. Further starts from another learned potential lowered 5 of 50 cases by over 0.1 eV, by a median of 0.4 eV (19%) and up to 4.8, and the method says whether this case had those. No search annealed, so a lower form can still be missed, above all in a glass.", "notes": ["It's only metastable here: a relaxation in which the vacancy hopped or its surroundings rebonded gave a lower formation energy, of about 4.53 eV in HSE06 and about 5.44 eV in r²SCAN.", "In HSE06 the bonding also changed over 5 Å from the defect (Hf163–O212 and O212–Hf229), which is particular to this model, and the bands' shifts include that dipole.", "In HSE06 charge +1 is only 0.07 eV higher.", "In LAK charge +1 is as low, within 0.01 eV, and may well be the lower for a lone defect.", "In r²SCAN charge +1 is only 0.06 eV higher."], "conventions": "A formation energy exchanges atoms with O₂ molecules. Edges and peaks count from the Fermi level, and the near atoms' places from the defect, with z rising through the oxide from interface 1 to 2. The barrier runs from the Fermi level to the oxide's conduction edge, and HSE06's is for its own relaxed stack. The bands' shift fades towards a far electrode because the two are shorted. A peak is one in the density of Kohn–Sham states on the oxide's atoms near the defect, between −5 and +2.8 eV, and isn't a charge transition level. An orbital of both spins that lay wholly on those atoms would count as two states. The defect's charge state counts from the clean site, and is inferred from the count of electrons, the spin and the electrode's gain of Bader electrons, where those agree. Other charge states are given if they were found within 0.7 eV in r²SCAN, or 0.35 in HSE06. The electrode's gain is a tenth to four fifths of the charge, since the oxide's polarisation offsets part of it, and its outer layer can take part. The energy of moving this site's O atom elsewhere is the vacancy's formation energy plus that of the O in its new place, in a separate cell with r²SCAN's structure, so the two don't interact. A negative scavenging energy means that the electrode's interior would take it. An O that is added at the interface often takes another's site and pushes that one along it or into the oxide, so its energy depends on this model's structure.", "the_site_in_the_clean_stack_in_r²SCAN": [{"atom": "O224", "bonds_angstrom": ["Hf 2.02", "Hf 2.04", "Hf 2.18"], "bader_charge": -1.36}], "formation_energy_eV": {"HSE06": 5.68, "LAK": 5.68, "r²SCAN": 5.87}, "inferred_charge_state": {"HSE06": "0", "LAK": "0", "r²SCAN": "0"}, "other_charge_states_found_eV_higher": {"HSE06": {"+1": 0.07}, "LAK": {"+1": 0.01}, "r²SCAN": {"+1": 0.06}}, "scavenging_energies_eV": {"in a vacancy of N that the electrode already has": {"HSE06": 4.14, "LAK": 4.05, "r²SCAN": 3.96}}, "moving_its_O_to_the_nearer_interface_eV": {"HSE06": 3.15, "LAK": 2.79, "r²SCAN": 3.01}, "agreement_of_the_functionals": {"formation_energy": "the same sign in all, with a spread of 0.19 eV, or 3% of its mean size"}, "relaxed_structure": {"HSE06": {"bonds_angstrom": {"Hf268": {"O202": 2.1, "O155": 2.11, "O249": 2.17, "O166": 2.17, "O219": 2.21, "O280": 2.25}, "Hf256": {"O202": 2.05, "O244": 2.09, "O242": 2.13, "O179": 2.19, "O237": 2.28, "O139": 2.3}, "Hf218": {"O131": 2.11, "O293": 2.12, "O226": 2.13, "O233": 2.18, "O179": 2.19, "O219": 2.23, "O222": 2.47}}, "distances_across_the_vacancy_angstrom": {"Hf268–Hf218": {"now": 3.37, "clean": 3.42}, "Hf256–Hf218": {"now": 3.33, "clean": 3.45}, "Hf268–Hf256": {"now": 3.37, "clean": 3.78}}, "new_bonds_between_host_atoms_angstrom": {"Hf163–O212": 2.43, "O202–Hf268": 2.1, "Hf299–O312": 2.53}, "broken_bonds_angstrom": {"O202–Hf275": 3.16, "O202–Hf299": 3.23, "O212–Hf229": 2.84}, "largest_move_of_a_host_atom_angstrom": {"within 5 Å": 1.04, "beyond": 0.31}, "near_atoms_angstrom": {"Hf268": [-0.19, -1.84, -0.12], "Hf256": [0.11, 1.07, 1.55], "O202": [0.31, -0.96, 1.71], "Hf218": [-0.77, 1.11, -1.66], "O179": [-1.38, 2.0, 0.24], "O219": [-1.11, -1.08, -1.99], "O293": [0.99, 0.15, -2.37], "O237": [2.33, 0.89, 1.04], "Hf279": [2.37, 0.93, -1.1], "O233": [0.92, 2.45, -1.34], "O155": [1.84, -2.37, -0.3], "O166": [-2.14, -2.51, 0.52], "O131": [-2.84, 0.7, -1.63], "O244": [0.44, 3.13, 1.67], "O242": [-1.07, 0.94, 3.32], "O280": [0.06, -3.49, 1.38], "O310": [-3.65, -0.01, 1.12], "O249": [0.06, -3.65, -1.29], "O139": [1.47, 1.37, 3.39], "O226": [-1.23, 2.82, -2.83], "O222": [-1.07, 0.69, -4.08]}}, "r²SCAN": {"bonds_angstrom": {"Hf268": {"O202": 2.1, "O155": 2.11, "O166": 2.17, "O249": 2.17, "O219": 2.2, "O280": 2.25}, "Hf256": {"O202": 2.05, "O244": 2.09, "O242": 2.12, "O179": 2.18, "O237": 2.29, "O139": 2.31}, "Hf218": {"O131": 2.11, "O226": 2.12, "O293": 2.13, "O233": 2.18, "O179": 2.19, "O219": 2.24, "O222": 2.46}}, "distances_across_the_vacancy_angstrom": {"Hf268–Hf218": {"now": 3.36, "clean": 3.42}, "Hf256–Hf218": {"now": 3.32, "clean": 3.44}, "Hf268–Hf256": {"now": 3.38, "clean": 3.77}}, "new_bonds_between_host_atoms_angstrom": {"O202–Hf268": 2.1, "Hf299–O312": 2.4}, "broken_bonds_angstrom": {"O202–Hf275": 3.14, "O202–Hf299": 3.25}, "largest_move_of_a_host_atom_angstrom": {"within 5 Å": 1.03, "beyond": 0.38}}}, "other_minima_without_the_electronic_search": {"HSE06": [{"eV_higher": 0.07, "spin_in_the_oxide_muB": 1.0}], "r²SCAN": [{"eV_higher": 0.06, "spin_in_the_oxide_muB": 1.0}, {"eV_higher": 0.78, "spin_in_the_oxide_muB": 1.0}]}, "electrons": {"HSE06": {"oxide_edges_nearest_the_defect_in_the_clean_stack_eV": {"valence": -3.96}, "those_edges_as_the_layer_of_defects_shifts_them_eV": {"valence": -3.94, "conduction": 1.61}, "peaks_that_it_adds_in_that_gap": [{"eV": -0.88, "state": "filled", "states_on_the_near_atoms": 1.8, "mostly_on": ["Hf256", "Hf268", "Hf218"]}], "bader_electrons_gained_by_the_electrode": -0.03, "bader_charges": {"Hf268": 2.49, "Hf256": 2.33, "Hf218": 2.29}, "their_changes_from_the_clean_stack": {"Hf268": -0.28, "Hf256": -0.41, "Hf218": -0.45}, "spin_on_the_near_atoms_muB": 0.0, "shift_of_the_oxide's_bands_eV_by_distance_from_that_interface": {"4 Å": 0.01, "7 Å": 0.01, "11 Å": 0.06, "13 Å": 0.06, "16 Å": 0.04}}, "LAK": {"oxide_edges_nearest_the_defect_in_the_clean_stack_eV": {"valence": -3.38}, "those_edges_as_the_layer_of_defects_shifts_them_eV": {"valence": -3.34, "conduction": 1.24}, "peaks_that_it_adds_in_that_gap": [{"eV": -0.71, "state": "filled", "states_on_the_near_atoms": 1.8, "mostly_on": ["Hf256", "Hf268", "Hf218"]}], "bader_electrons_gained_by_the_electrode": -0.05, "bader_charges": {"Hf268": 2.5, "Hf256": 2.35, "Hf218": 2.24}, "their_changes_from_the_clean_stack": {"Hf268": -0.27, "Hf256": -0.4, "Hf218": -0.51}, "spin_on_the_near_atoms_muB": 0.0, "shift_of_the_oxide's_bands_eV_by_distance_from_that_interface": {"4 Å": 0.03, "7 Å": 0.04, "11 Å": 0.08, "13 Å": 0.08, "16 Å": 0.05}}, "r²SCAN": {"oxide_edges_nearest_the_defect_in_the_clean_stack_eV": {"valence": -3.24}, "those_edges_as_the_layer_of_defects_shifts_them_eV": {"valence": -3.2, "conduction": 1.25}, "peaks_that_it_adds_in_that_gap": [{"eV": -0.56, "state": "filled", "states_on_the_near_atoms": 1.8, "mostly_on": ["Hf256", "Hf268", "Hf218"]}], "bader_electrons_gained_by_the_electrode": -0.03, "bader_charges": {"Hf268": 2.44, "Hf256": 2.31, "Hf218": 2.24}, "their_changes_from_the_clean_stack": {"Hf268": -0.28, "Hf256": -0.39, "Hf218": -0.46}, "spin_on_the_near_atoms_muB": 0.0, "shift_of_the_oxide's_bands_eV_by_distance_from_that_interface": {"4 Å": 0.03, "7 Å": 0.04, "11 Å": 0.08, "13 Å": 0.07, "16 Å": 0.05}}}, "run_times": ["search of the defect's forms with the learned potential PET-MAD, 5 runs (312 to 314 atoms): 222 to 618 s each on 16 vCPUs (AMD EPYC, Intel Xeon).", "relaxation with r²SCAN, 25 runs (312 to 314 atoms): 172 to 5,767 s each on 32 vCPUs (AMD EPYC, AMD EPYC 9755, Intel Xeon).", "single point with r²SCAN, 10 runs (312 to 314 atoms): 462 to 2,827 s each on 32 vCPUs (AMD EPYC, Intel Xeon).", "relaxation with r²SCAN, 5 runs (312 to 313 atoms): 20 to 98 s each on one H100.", "relaxations with a learned potential, and not DFT, 5 runs (312 to 314 atoms): 10 to 16 s each on one shared H100.", "single point with r²SCAN, 3 runs (312 atoms): 26 to 94 s each on one H100.", "single point with HSE06, 5 runs (312 to 314 atoms): 318 to 402 s each on one H200.", "relaxation with HSE06 (313 atoms): 64 s on one H200.", "single point with HSE06, 3 runs (312 to 313 atoms): 336 to 440 s each on one H100.", "relaxation with HSE06, 5 runs (312 to 313 atoms): 65 to 613 s each on one H100.", "single point with LAK, 5 runs (312 to 314 atoms): 1,444 to 3,982 s each on 32 vCPUs (AMD EPYC, Intel Xeon).", "single point with LAK, 2 runs (312 atoms): 70 to 84 s each on one H100.", "survey of an interstitial's places with the learned potential PET-MAD, 2 runs (314 atoms): 251 to 412 s each on 16 vCPUs (AMD EPYC).", "single point with PBEsol, 5 runs (312 to 314 atoms): 758 to 2,177 s each on 32 vCPUs (AMD EPYC)."]}